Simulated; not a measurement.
{"formula": "WMo2Te2S4", "space_group": "P3m1", "property": "band gap", "method": {"name": "HSE06, without phonons or spin–orbit coupling, but for the values that name the coupling", "program": "dft", "known_error": "In our tests HSE06 closed several narrow gaps, of up to 0.3 eV, and an optical one of 0.75 eV. A zero can also be false where the real crystal has a lower symmetry."}, "notes": ["The calculation keeps the crystal's symmetry, so it could miss a gap that needs orbitals or charges to order, or atoms to pair."], "caution": "The crystal's structure or ground state is in some doubt; see the notes after the results.", "values": {"band_gap_eV": 0.0, "band_gap_with_spin_orbit_eV": 0.0}, "structure": {"cell": {"a": 3.279, "c": 20.248}, "sites": [["W", "1a", 0, 0, 0], ["Mo", "1b", "1/3", "2/3", 0.3036], ["Mo", "1b", "1/3", "2/3", 0.6661], ["Te", "1a", 0, 0, 0.5722], ["Te", "1a", 0, 0, 0.7601], ["S", "1a", 0, 0, 0.2284], ["S", "1a", 0, 0, 0.3787], ["S", "1b", "1/3", "2/3", 0.0754], ["S", "1b", "1/3", "2/3", 0.9245]], "relaxed_in": "r²SCAN+rVV10", "starting_structure": "a calculated one from the Alexandria database"}, "ground_state": {"method": "r²SCAN+rVV10", "program": "dft", "energy_above_hull_meV_per_atom": 86, "band_gap_eV": 0.0, "band_gap_with_spin_orbit_eV": 0.0, "magnetic_order": "none"}, "notes_on_the_results": {"notes": ["The bands touch, cross or nearly do, so any gap is under 0.05 eV.", "The band edges aren't followed once the gap has closed, so how far the bands overlap or have crossed is unknown.", "When HSE06 is made self-consistent with spin–orbit coupling, any gap is still under 0.05 eV.", "The remaining notes are on the crystal's structure and ground state.", "The ground state's bands, in r²SCAN+rVV10, touch or overlap only slightly, and that functional can close a real gap."]}, "run_times": {"this_property": ["HSE06 single point with band energies (9 atoms, 144 k-points, bands at 3 k-points): 54 s on 16 vCPUs (AMD EPYC).", "HSE06 single point (9 atoms, 144 k-points): 29 s on 16 vCPUs (AMD EPYC).", "HSE06+SOC single point with band energies (9 atoms, 144 k-points, bands at 2 k-points): 4.7 min on 32 vCPUs (AMD EPYC).", "Together these used 2.8 vCPU-hours."]}}